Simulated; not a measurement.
{"formula": "Cu2HgGeTe2Se2", "space_group": "Fmm2", "property": "Bader charges", "method": {"name": "r²SCAN+rVV10, with Bader's analysis of the density", "program": "our DFT code", "known_error": "In our tests on over 100 crystals, our DFT code's and VASP's mean charges of an element differed by 0.01 e in the median, and by about 0.3 e at most, in perchlorates, where our DFT code's match a calculation with all the electrons."}, "notes": ["A Bader charge is not an oxidation state: in a salt it's usually smaller, and in an alloy it also counts how the atoms share the space.", "Our own script averages the atoms' charges, and gives any maximum of the density on a bond between two like atoms of a non-metal or metalloid to those atoms.", "Electrons between the atoms, as in an electride, count as an atom's unless the density has a maximum there.", "The values leave out spin–orbit coupling.", "The remaining notes are on the crystal's structure and ground state.", "r²SCAN+rVV10 puts Cu's and Ag's filled d levels too high, so such a compound's gap is typically 0.6 to 1.1 eV too narrow, and can close."], "structure": {"cell": {"a": 8.471, "b": 8.433, "c": 11.419}, "sites": [["Cu", "8b", 0.25, 0.25, 0], ["Hg", "4a", 0, 0, 0.233], ["Ge", "4a", 0, 0, 0.7293], ["Te", "8d", 0.2344, 0, 0.8764], ["Se", "8c", 0, 0.2294, 0.6009]], "relaxed_in": "r²SCAN+rVV10", "starting_structure": "a calculated one from the Open Quantum Materials Database"}, "values": {"mean_charges_e": {"Cu": 0.32, "Hg": 0.27, "Ge": 0.68, "Te": -0.23, "Se": -0.57}, "mean_basin_volumes_Å3": {"Cu": 16.0, "Hg": 27.4, "Ge": 18.9, "Te": 34.3, "Se": 28.5}}, "ground_state": {"method": "r²SCAN+rVV10", "program": "our DFT code", "energy_above_hull_meV_per_atom": 29, "magnetic_order": "none"}, "repeats": [{"of": "Bader's analysis", "report": ["The program critic2 divided VASP's r²SCAN+rVV10 density of our DFT code's structure among the atoms by Bader's method.", "Bader charges, in e, as each element's mean: Cu +0.31, Hg +0.26, Ge +0.68, Te −0.22 and Se −0.56."]}], "run_times": {"this_property": ["Our DFT code, r²SCAN+rVV10 single point with Bader charges (8 atoms, 432 k-points): 68 s on 4 vCPUs (AMD EPYC)."]}}